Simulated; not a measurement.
{"formula": "La3Ag3Au2", "space_group": "P-62m", "property": "electric field gradients and quadrupole couplings", "method": {"name": "r²SCAN", "program": "dft", "known_error": "These runs use's own PAW data, which differ from the ground state's."}, "notes": ["The gradients are for atoms at rest. Vzz is the tensor's principal value of largest size. A coupling is the size of eQVzz/h, for the isotope's tabulated quadrupole moment Q (Stone, IAEA, INDC(NDS)-0833, 2021).", "Spin–orbit coupling is left out, which can move the gradients at and beside Au. In our tests it moved some heavy elements' by next to nothing, and Bi's in Bi₂Se₃ by over half."], "caution": "Some of these results are doubtful; see the notes after them.", "values": {"sites": {"La": {"Vzz_1e21_V_per_m2": 3.9, "asymmetry": 0.05, "isotope": "139La", "quadrupole_coupling_size_MHz": 19.4, "highest_NQR_line_MHz": 4.17}, "Ag": {"Vzz_1e21_V_per_m2": -10.2, "asymmetry": 0.92}, "Au": {"Vzz_1e21_V_per_m2": 20.8, "asymmetry": 0.0, "Vzz_axis": "along c", "isotope": "197Au", "quadrupole_coupling_size_MHz": 275, "highest_NQR_line_MHz": 138}}}, "structure": {"cell": {"a": 7.607, "c": 4.075}, "sites": [["La", "3f", 0.3828, 0, 0], ["Ag", "3g", 0.7714, 0, 0.5], ["Au", "2d", "1/3", "2/3", 0.5]], "relaxed_in": "r²SCAN", "starting_structure": "a calculated one from the Alexandria database"}, "ground_state": {"method": "r²SCAN", "program": "dft", "energy_above_hull_meV_per_atom": 49, "magnetic_order": "none"}, "notes_on_the_results": {"notes": ["By Löwdin's projections in the DFT code, Au's d orbitals hold 9.57 electrons, and dxy + dx²−y² − (dxz + dyz)/2 − dz² is +0.02, with z along the axis of Vzz. These counts move charge from anions to cations, so they compare only between sites with like neighbours, and to about 0.03 electron. A positive imbalance makes Vzz more positive, but uneven p orbitals, which aren't counted, often outweigh it.", "The gradient at Au is less sure than the known error says. Those of linear gold(I) were 11 to 38% too small, and those of square-planar gold(III) up to 1.9 mm/s off, most of all where the measured one is near zero.", "At La and Ag, a coarser mesh of k-points may change the gradient by up to a quarter, or by 0.04 × 10²¹ V/m² where it is small.", "Where the asymmetry is near 1, Vzz's sign and axis say little."]}, "run_times": {"this_property": ["r²SCAN single point with electric field gradients (8 atoms, 2,420 k-points): 3.1 min on 4 vCPUs (Intel Xeon).", "r²SCAN single point with electric field gradients on a coarser k-mesh as a check (8 atoms, 1,296 k-points): 2.3 min on 4 vCPUs (Intel Xeon).", "r²SCAN single point (8 atoms, 588 k-points): 42 s on 4 vCPUs (AMD EPYC).", "Together these used 25 vCPU-minutes."]}}